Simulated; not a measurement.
{"material": "amorphous Hf₃₉Zr₃₆La₂₅ oxynitride with 40% N", "nominal_atomic_percent": {"Hf": 15.22, "La": 9.76, "N": 24.39, "O": 36.59, "Zr": 14.05}, "how_its_cells_were_made": "The learned potential PET-MAD-S 1.6 cooled 6 melts of about 101 atoms (starting temperature 4300 to 4500 K) at 95 to 99 K/ps, with its pressure corrected to DFT's, to 45% of their starting temperature, and then to 300 K in a few ps. VASP, in r²SCAN+rVV10 without spin, then relaxed each glass's atoms and volume at 0 K. Springs kept the hot anions from pairing. So fast a quench leaves more disorder than a real glass has, and the composition may really crystallise or unmix.", "cell": "Number 2 of 6. One cell's values scatter about the glass's.", "atoms_in_the_cell": {"Hf": 16, "La": 10, "N": 26, "O": 38, "Zr": 15}, "structure": {"method": "A learned potential's quench, last relaxed in r²SCAN+rVV10 by our DFT code.", "cubic_cell_side_angstrom": 11.475, "positions_angstrom": {"Hf": [[0.06, 10.39, 5.85], [5.27, 5.24, 7.11], [4.53, 8.6, 0.65], [10.63, 5.27, 6.03], [1.86, 9.53, 8.49], [10.24, 10.38, 10.2], [4.7, 11.01, 9.42], [3.86, 1.73, 2.36], [2.11, 1.34, 7.92], [6.41, 5.79, 10.62], [8.03, 7.09, 5.27], [5.93, 4.68, 4.08], [4.51, 7.53, 4.2], [9.26, 4.42, 2.95], [10.01, 5.54, 0.18], [3.52, 6.56, 9.11]], "La": [[1.63, 0.93, 11.23], [8.51, 1.77, 4.85], [6.16, 10.71, 3.54], [8.33, 4.91, 8.11], [10.25, 1.79, 7.76], [2.66, 4.94, 1.79], [1.03, 4.59, 9.21], [2.02, 9.78, 2.94], [7.82, 10.54, 7.48], [2.55, 3.85, 5.47]], "N": [[0.3, 6.2, 1.6], [9.08, 6.49, 1.78], [1.04, 5.71, 5.59], [6.1, 3.74, 10.99], [5.07, 10.35, 11.29], [5.04, 9.28, 5.23], [8.99, 2.97, 9.39], [5.91, 7.04, 0.59], [4.03, 6.93, 6.32], [6.96, 5.5, 5.99], [8.95, 3.87, 1.01], [3.56, 1.46, 6.58], [6.5, 6.71, 3.69], [7.55, 3.52, 3.44], [0.4, 9.29, 10.03], [7.85, 1.56, 0.03], [2.3, 9.83, 6.34], [3.31, 2.58, 0.55], [2.18, 2.93, 3.3], [2.68, 11.26, 9.26], [5.87, 0.93, 1.8], [5.63, 6.47, 8.79], [2.55, 8.41, 0.77], [11.21, 9.07, 1.84], [9.66, 5.95, 4.38], [3.28, 5.36, 10.72]], "O": [[7.57, 1.44, 7.52], [0.89, 2.9, 7.24], [9.1, 10.51, 0.32], [3.4, 4.79, 8.03], [9.71, 11.28, 6.21], [11.2, 1.49, 1.17], [8.7, 0.09, 3.31], [10.45, 2.92, 3.65], [9.55, 3.56, 6.36], [3.85, 0.05, 3.83], [5.05, 3.46, 2.54], [7.32, 9.58, 1.72], [6.27, 0.84, 5.35], [4.98, 1.6, 9.14], [5.3, 10.59, 7.51], [0.57, 0.05, 7.52], [0.15, 8.77, 7.21], [10.78, 0.79, 9.95], [0.5, 0.06, 4.23], [8.39, 5.96, 10.31], [9.47, 6.96, 6.81], [2.24, 2.54, 9.53], [5.0, 3.64, 5.68], [9.33, 9.23, 8.86], [1.69, 7.23, 8.35], [4.66, 8.89, 2.59], [8.8, 8.54, 3.62], [11.24, 3.93, 11.0], [10.72, 5.48, 8.12], [7.2, 8.42, 6.68], [6.21, 3.64, 8.1], [0.2, 8.67, 4.64], [2.13, 0.49, 1.94], [2.54, 7.76, 4.02], [3.84, 8.76, 8.89], [11.13, 6.72, 10.35], [4.01, 5.49, 3.78], [6.99, 11.34, 9.65]], "Zr": [[1.76, 7.58, 5.89], [4.05, 3.38, 10.38], [7.36, 7.49, 2.04], [5.55, 2.0, 6.89], [3.88, 10.96, 5.76], [0.57, 1.7, 3.0], [10.69, 7.61, 8.52], [7.13, 2.12, 9.61], [10.76, 7.27, 3.09], [9.79, 2.4, 11.31], [0.68, 7.97, 0.33], [9.38, 10.03, 2.3], [6.93, 11.19, 0.32], [5.21, 8.44, 7.13], [6.82, 2.84, 1.39]]}}, "density": {"method": "The volume that VASP's r²SCAN+rVV10 gave after the learned potential's quench.", "known_error": "It was 4% from the measured density (root mean square) in 45 oxide glasses and dense films.", "g_per_cm3": 7.24}, "thermal_conductivity": {"method": "Calculated by the harmonic theory of Allen and Feldman, in r²SCAN+rVV10 without spin, by our plane-wave PAW DFT code. That relaxed the cell's atoms again at its volume, to 0.003 eV/Å, and found its force constants by perturbation theory, at 500 eV and Γ. They were interpolated to 4×4×4 wavevectors, with the long-ranged forces of the Born charges. A mode's diffusivity sums its couplings to the others by the heat flux, and we gave that sum's delta function a Gaussian's standard deviation of 0.96 meV, which is four spacings of the lower half of the modes. The modes have Bose–Einstein statistics, and the structure is frozen at every temperature. Anharmonicity, the long free paths of sound waves, any electrons' heat and a film's interfaces are left out.", "known_error": "It usually reads low, and it failed its check on films. For about 55 bulk oxide glasses at room temperature, it gave a median 0.8 of the measured value, and 0.65 to 1.1 for eight in ten. About a quarter of those were measured as diffusivities, which we multiplied by our own heat capacities. For 19 oxide and nitride films the median was 0.8 too, but that range was 0.5 to 1.6, and it predicted the changes between one laboratory's films no better than assuming none. In–Zn and In–Ga–Zn oxides read 0.45 to 0.75, and no oxide of Hf or Zr could be checked. Other temperatures are nearly unchecked, and the cold values can be much lower still, as Si₃N₄'s was at 100 K.", "at_300_k_w_per_m_k": 0.765, "along_x_y_and_z_at_300_k_w_per_m_k": [0.753, 0.751, 0.792], "by_temperature_w_per_m_k": {"100 K": 0.396, "150 K": 0.537, "200 K": 0.64, "250 K": 0.714, "300 K": 0.765, "400 K": 0.829, "500 K": 0.864, "600 K": 0.885}}, "dielectric_response": {"method": "Perturbation theory in r²SCAN+rVV10 by our DFT code, on a shifted 2×2×2 mesh, with the ions' part from the harmonic modes at Γ. One soft mode can dominate that part in a cell.", "known_error": "These weren't themselves checked against measurements. In 356 oxide cells both constants were a median 2% above those of a method in VASP, whose static constant erred by about 25% against measured oxides. That one was 1.6 to 1.8 times too high for five of nine films with much La or Zr, and only 0.4 to 0.6 of the four highest measured constants, those of Nb₂O₅, SrTa₂O₆, LaLuO₃ and a bismuth borate.", "electronic_dielectric_constant": 5.59, "static_dielectric_constant": 23.0, "mean_born_charges_e": {"Hf": 4.68, "La": 4.33, "N": -3.31, "O": -2.72, "Zr": 4.74}}, "run_times": ["r²SCAN+rVV10 relaxation, perturbation theory with a field and Allen–Feldman sums in our DFT code (105 atoms): 884 s on 16 vCPUs (AMD EPYC)."]}